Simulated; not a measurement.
{"subject": "MgZnO₂ with Ga on 3.12% of the Zn sites (6.6×10²⁰ cm⁻³)", "series": ["Dopants on 3.12% of the Zn sites of MgZnO₂ (6.6×10²⁰ cm⁻³)", "Ga on Zn in MgZnO₂"], "host": {"name": "MgZnO₂", "space_group": "Pmc2_1", "conventional_vectors_ang": {"a": [-3.265, 0.0, 0.0], "b": [0.0, 5.614, 0.0], "c": [0.0, 0.0, -5.153]}, "about": "Its lattice was relaxed beforehand in our DFT code, with r²SCAN. It's an ordered model of an alloy whose real crystals are usually disordered.", "conduction_edge_at": "Γ", "valence_edge_at": "Γ"}, "cell": {"about": "One neutral dopant in a periodic cell with the undoped lattice, so the dopants form an ordered array, all of them substitutional, with no pairs, clusters or compensating defects. It doesn't show whether so much can be dissolved, or how much of it would be active in a real sample. In particular, one neutral dopant can't form a negative DX centre by taking another's electron.", "formula": "Mg32Zn31O64Ga", "nearest_dopants_apart_ang": 12.2, "vectors_ang": [[6.529, 0.0, 10.305], [6.529, 0.0, -10.305], [6.529, 11.228, 0.0]]}, "structure": {"method": "r²SCAN in VASP 6.6.1 (our patched build), on a k-mesh of 3×3×3, through Γ, with our own optimiser. PBEsol first relaxed 6 starts with no symmetry in a cell of 64 atoms: the dopant on its site, with its neighbours moved out or in, with a bond broken in either of two ways, and shaken. r²SCAN then relaxed the lowest few there, each with the symmetry that it nearly had, and the best once more with no symmetry and a bond stretched. The lowest, and up to three others that might be lower at this concentration, were then relaxed in this cell. A form with less symmetry is taken only if it's lower by about 0.03 eV. In r²SCAN, a dopant whose valence differs from the replaced atom's began with a moment, and unless one is given lost it, or was lower without it. A hybrid's own relaxation, which wasn't run, might trap a carrier that this leaves free.", "site": "Zn site, beside 4 O", "point_group": "m", "keeps_the_site's_symmetry": true, "dopant's_move_ang": 0.0, "bonds_ang": ["O 1.872", "O 1.880", "O 1.880", "O 1.885"], "the_replaced_atom's_bonds_ang": ["O 1.972", "O 1.983", "O 1.983", "O 1.991"], "atoms_near_the_dopant_ang": ["Ga 0.000 0.000 0.000", "O 0.000 1.790 0.549", "O -1.543 -0.905 0.579", "O 1.543 -0.905 0.579", "O 0.000 -0.011 -1.886", "O 0.000 -0.006 3.142", "Mg -1.642 -0.922 -2.590", "Mg 1.642 -0.922 -2.590", "Mg -1.636 -0.915 2.598", "Mg 1.636 -0.915 2.598", "Zn 0.000 1.913 -2.591", "Zn 0.000 1.884 2.622", "Mg -1.645 2.801 -0.001", "Mg 1.645 2.801 -0.001", "Mg -1.630 -2.840 -0.002", "Mg 1.630 -2.840 -0.002", "Zn 3.295 0.018 -0.017", "Zn -3.295 0.018 -0.017", "O -1.628 -2.774 -1.964", "O 1.628 -2.774 -1.964", "O 0.000 -3.723 0.590", "O -1.630 2.824 -1.966", "O 1.630 2.824 -1.966", "O 3.260 1.882 0.583", "O -3.260 1.882 0.583", "O 3.256 -0.008 -1.993", "O -3.256 -0.008 -1.993"]}, "lattice_strain": {"method": "r²SCAN in VASP 6.6.1 (our patched build): the doped cell's stress, less the undoped cell's and corrected for the plane waves' cutoff and the forces left on its atoms, over the host's stiffness. This is the strain that would free the cell, to first order, averaged over the dopant's orientations. It includes the free carriers' own effect. The bands below are at the undoped lattice, and the gap's further change is the undoped host's under this strain, in r²SCAN.", "known_error": "Against measured lattices, for 17 dopants in Si, Ge, diamond, GaAs, GaSb and two oxides, the median error in the strain over the dopants' density was 0.25 Å³, or 9%, with every sign right, which passed our check. In those oxides, Nb's in SrTiO₃ was 1% too large, and Sn's in In₂O₃ 37% too small. It has no layered host.", "mean_linear_strain_percent": 0.083, "by_axis_percent": {"along a": 0.074, "along b": 0.061, "along c": 0.114}, "linear_strain_over_the_dopants'_density_ang3": 1.25, "gap's_further_change_eV": -0.008}, "bands": {"method": "Each method is a self-consistent run in VASP 6.6.1 (our patched build) on the structure above, with a Gaussian smearing of 0.08 eV and no spin–orbit coupling. Our own script unfolds its orbitals by projecting them on the host's Bloch states. A doped cell's band edge is where most of the weight of the host's edge state has gone, so the dopant's own states may lie in the gap beyond it. Where the dopant splits degenerate states, an edge or valley is the mean of those that fold onto one k-point of the cell. Changes are from the same cell with no dopant, and an edge's own shift is against the mean potential at the cores of the host's atoms beyond the dopant's neighbours. A share on an atom is that of the weight within all the atoms' spheres. Carriers count as free where over half of their orbital (or 35%, if that gives a whole number of them) lies on the host's few states nearest the edge, or nearly all on its nearest dozen, and the edge itself holds some. Two filled orbitals that share one such state evenly count as one. The plane waves reach 430 eV, with the PAW files Ga_d_GW, Mg_GW, O_GW and Zn_GW. The undoped host's Fermi surface for that many carriers comes from fine k-meshes of its primitive cell, in the same method, at 0 K, and gives the rigid bands' values. The unfolded band's shift and slope at one pair of k-points then give the values with the dopant, and those with the same carriers in a uniform background in its place. Those points lie away from the array's Bragg planes, on HSE06's surface for the nearest of 0.5, 1, 2 or 3 carriers in the cell. An ordered array also slows an orbital just by mixing in the host's states that it folds nearby, as a random alloy wouldn't. So the slope is divided by that which the same mixture of up to 14 of the nearest would have in the rigid bands. The Fermi level and the edges keep the array's repulsion between those states, except among nearly level ones, whose mean is taken. The optical mass is ne²/ε₀ωp², with ωp unscreened, so a measured plasma edge lies lower by about √ε∞. It has no enhancement by phonons. None of these functionals has the carriers' dynamical screening, which narrows a real doped crystal's gap, and only the hybrid has part of their exchange. The absorption edge is the lowest vertical transition that the carriers don't block, whether or not it's allowed, with no excitons or band tails. The band that holds no carriers is taken to shift as its edge does. The array folds host states near the conduction edge onto each other, and the dopant's self-consistent potential mixes them. The scattering potential is the root-mean-square matrix element between those that first become nearly level, about 0.78 eV from the edge and 0.56 Å⁻¹ apart, times the cell's volume. Where a second band is nearly level at the same wavevector, the mean includes the element with it too, which may be zero by symmetry. In the Born approximation the rate of scattering between them goes as its square. It isn't a mobility, and says nothing of scattering between other states. It's left out where the dopant mixes them strongly with further levels.", "known_error": "The masses missed our check against measured plasma energies: for 10 pairs of host and dopant, HSE06's median error was 32%, and the meta-GGAs' 19 to 34%. In HSE06, Mo in In₂O₃ got no mass, and counts as a miss. P in Ge was within 1%, Sn in In₂O₃ about 10% too light, C in GaAs 45% too heavy, and Nb in SrTiO₃ 65% too light. Two labs' masses for Al in ZnO themselves differ by a factor of 1.8. The rise of the absorption edge, or of the Fermi level over the valence edge, missed our check: for 10 donors in oxides and GaN, HSE06's was always above the measured one, by a median of 0.24 eV, or 82%, and the meta-GGAs' by 0.23 to 0.29 eV. It had the right order in 39 of the 41 pairs of one lab's samples that differ by over 0.05 eV. The gap's narrowing by carriers missed our check: for Si in β-Ga₂O₃ and Zn in GaAs, HSE06 gave only about 12% of that inferred from measurements, and the meta-GGAs about 5%. In our tests on F in ZnO and Al in Si, a cutoff of 620 eV with finer grids moved the meta-GGAs' change of gap, Fermi level and mass by at most 1%. For Al in 54 atoms of Si, a finer k-mesh moved HSE06's by 3%, 1% and under 1%. The array's shape matters. For 147 dopants in two shapes of cell, scaled to one concentration, r²SCAN's change of gap differed by a median of 0.012 eV (28% of it), and for one in ten by over 0.04 eV, or more than its own size. Between two shapes of cell, for 120 donors and acceptors in r²SCAN, the dopant's effect on the Fermi level differed by a median of 0.006 eV (2% of its depth), and for one in ten by over 0.04 eV (9%). Its effect on the mass differed by under 4% of the mass for nine in ten.", "r²SCAN, a meta-GGA": {"k_mesh": "3×3×3, through Γ", "spin": "It was run without spin.", "outcome": "Each dopant gives 1 free electron to the host's conduction band, or 6.6×10²⁰ cm⁻³.", "undoped_gap_eV": 2.659, "gap_change_eV": -0.045, "conduction_edge": {"shift_eV": -0.068, "weight_kept_percent": 99, "on_the_dopant_percent": 2.2}, "valence_edge": {"shift_eV": -0.023, "weight_kept_percent": 96, "on_the_dopant_percent": 0.0, "split_between": [{"shift_eV": -0.067, "weight_percent": 30}, {"shift_eV": 0.028, "weight_percent": 61}]}, "free_electrons": {"with_the_dopant": {"fermi_level_above_the_conduction_edge_eV": 0.75, "fermi_level_above_the_valence_edge_eV": 3.363, "absorption_edge's_rise_eV": 0.71, "optical_mass_in_electron_masses": 0.438, "unscreened_plasma_energy_eV": 1.44}, "undoped_in_a_uniform_background": {"gap_change_eV": -0.014, "fermi_level_above_the_conduction_edge_eV": 0.754, "absorption_edge's_rise_eV": 0.745, "optical_mass_in_electron_masses": 0.438, "unscreened_plasma_energy_eV": 1.44}, "undoped_with_rigid_bands": {"fermi_level_above_the_conduction_edge_eV": 0.752, "absorption_edge's_rise_eV": 0.757, "optical_mass_in_electron_masses": 0.438, "optical_mass_by_axis": {"along a": 0.429, "along b": 0.448, "along c": 0.439}, "unscreened_plasma_energy_eV": 1.44, "states_at_the_fermi_level_per_eV_cm3": 1.6e+21}, "rigid_bands'_change_with_spin_orbit_coupling": {"fermi_level's_depth_eV": 0.0, "optical_mass_percent": 0}}, "band_at_the_fermi_surface": {"slope_over_the_undoped_band's": 1.0, "with_only_the_seven_nearest_put_down_to_the_array": 1.0, "with_the_array's_own_slowing": 0.99, "weight_kept_percent": 98, "on_the_dopant_percent": 2.3, "mostly_in_its_shell": "s", "on_the_replaced_atom_when_undoped_percent": 1.0}, "scattering_potential_for_electrons_eV_ang3": 90.0}, "TASK, a meta-GGA made for band gaps": {"k_mesh": "3×3×3, through Γ", "spin": "It was run without spin.", "outcome": "Each dopant gives 1 free electron to the host's conduction band, or 6.6×10²⁰ cm⁻³.", "undoped_gap_eV": 3.782, "gap_change_eV": -0.098, "conduction_edge": {"shift_eV": -0.105, "weight_kept_percent": 99, "on_the_dopant_percent": 2.8}, "valence_edge": {"shift_eV": -0.007, "weight_kept_percent": 94, "on_the_dopant_percent": 0.0, "split_between": [{"shift_eV": -0.063, "weight_percent": 32}, {"shift_eV": 0.032, "weight_percent": 59}]}, "free_electrons": {"with_the_dopant": {"fermi_level_above_the_conduction_edge_eV": 0.685, "fermi_level_above_the_valence_edge_eV": 4.369, "absorption_edge's_rise_eV": 0.592, "optical_mass_in_electron_masses": 0.457, "unscreened_plasma_energy_eV": 1.41}, "undoped_in_a_uniform_background": {"gap_change_eV": -0.048, "fermi_level_above_the_conduction_edge_eV": 0.691, "absorption_edge's_rise_eV": 0.648, "optical_mass_in_electron_masses": 0.456, "unscreened_plasma_energy_eV": 1.41}, "undoped_with_rigid_bands": {"fermi_level_above_the_conduction_edge_eV": 0.687, "absorption_edge's_rise_eV": 0.691, "optical_mass_in_electron_masses": 0.458, "optical_mass_by_axis": {"along a": 0.446, "along b": 0.473, "along c": 0.458}, "unscreened_plasma_energy_eV": 1.41, "states_at_the_fermi_level_per_eV_cm3": 1.6e+21}}, "band_at_the_fermi_surface": {"slope_over_the_undoped_band's": 1.0, "with_only_the_seven_nearest_put_down_to_the_array": 1.0, "with_the_array's_own_slowing": 0.99, "weight_kept_percent": 98, "on_the_dopant_percent": 3.1, "mostly_in_its_shell": "s", "on_the_replaced_atom_when_undoped_percent": 1.1}, "scattering_potential_for_electrons_eV_ang3": 110.0}, "LAK, a meta-GGA made for gaps and bonding": {"k_mesh": "3×3×3, through Γ", "spin": "It was run without spin.", "outcome": "Each dopant gives 1 free electron to the host's conduction band, or 6.6×10²⁰ cm⁻³.", "undoped_gap_eV": 2.854, "gap_change_eV": -0.053, "conduction_edge": {"shift_eV": -0.063, "weight_kept_percent": 99, "on_the_dopant_percent": 2.3}, "valence_edge": {"shift_eV": -0.009, "weight_kept_percent": 94, "on_the_dopant_percent": 0.0, "split_between": [{"shift_eV": -0.064, "weight_percent": 31}, {"shift_eV": 0.029, "weight_percent": 59}]}, "free_electrons": {"with_the_dopant": {"fermi_level_above_the_conduction_edge_eV": 0.737, "fermi_level_above_the_valence_edge_eV": 3.537, "absorption_edge's_rise_eV": 0.687, "optical_mass_in_electron_masses": 0.44, "unscreened_plasma_energy_eV": 1.44}, "undoped_in_a_uniform_background": {"gap_change_eV": -0.004, "fermi_level_above_the_conduction_edge_eV": 0.741, "absorption_edge's_rise_eV": 0.74, "optical_mass_in_electron_masses": 0.44, "unscreened_plasma_energy_eV": 1.44}, "undoped_with_rigid_bands": {"fermi_level_above_the_conduction_edge_eV": 0.74, "absorption_edge's_rise_eV": 0.744, "optical_mass_in_electron_masses": 0.44, "optical_mass_by_axis": {"along a": 0.431, "along b": 0.449, "along c": 0.441}, "unscreened_plasma_energy_eV": 1.44, "states_at_the_fermi_level_per_eV_cm3": 1.6e+21}}, "band_at_the_fermi_surface": {"slope_over_the_undoped_band's": 1.0, "with_only_the_seven_nearest_put_down_to_the_array": 1.0, "with_the_array's_own_slowing": 0.99, "weight_kept_percent": 98, "on_the_dopant_percent": 2.4, "mostly_in_its_shell": "s", "on_the_replaced_atom_when_undoped_percent": 1.0}, "scattering_potential_for_electrons_eV_ang3": 93.0}, "no_result": {"HSE06": "It wasn't run in this cell."}, "agreement": "The methods agree on the number of free carriers. At the undoped lattice the gap narrows in r²SCAN, TASK and LAK. Against the rigid bands', the optical mass changes by no more than 8% in r²SCAN, TASK and LAK."}, "run_times": ["PBEsol relaxation of a doped cell in VASP, 6 runs (64 atoms): 301 to 588 s each on 8 vCPUs (AMD EPYC, Intel Xeon).", "r²SCAN relaxation of a doped cell in VASP, 3 runs (64 to 128 atoms): 1,257 to 3,300 s each on 32 vCPUs (AMD EPYC).", "r²SCAN bands of the doped cell in VASP (128 atoms): 1,549 s on 32 vCPUs (Intel Xeon).", "r²SCAN bands of the undoped cell in VASP (128 atoms): 1,549 s on 32 vCPUs (Intel Xeon).", "r²SCAN bands of the undoped cell with carriers in a uniform background in VASP (128 atoms): 1,183 s on 32 vCPUs (AMD EPYC).", "TASK bands of the doped cell in VASP (128 atoms): 2,493 s on 32 vCPUs (AMD EPYC).", "TASK bands of the undoped cell in VASP (128 atoms): 2,037 s on 32 vCPUs (AMD EPYC).", "TASK bands of the undoped cell with carriers in a uniform background in VASP (128 atoms): 1,619 s on 32 vCPUs (AMD EPYC).", "LAK bands of the doped cell in VASP (128 atoms): 1,473 s on 32 vCPUs (Intel Xeon).", "LAK bands of the undoped cell in VASP (128 atoms): 1,264 s on 32 vCPUs (AMD EPYC).", "LAK bands of the undoped cell with carriers in a uniform background in VASP (128 atoms): 1,695 s on 32 vCPUs (Intel Xeon).", "r²SCAN stress of the doped cell in VASP (128 atoms): 2,907 s on 32 vCPUs (AMD EPYC).", "r²SCAN stress of the undoped cell in VASP (128 atoms): 3,729 s on 32 vCPUs (AMD EPYC)."]}